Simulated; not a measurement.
{"formula": "NiRhGa2", "space_group": "P4/mmm", "property": "plasma frequency and Fermi velocity", "method": {"name": "r²SCAN", "program": "The DFT code and BoltzTraP2 26.3.1", "known_error": "In our tests on 28 metals, its plasma frequencies missed the measured ones by 13% in the median and were mostly too high, most of all in the magnets Fe and FeSn, at 1.7 and 2.6 times the measured."}, "notes": ["BoltzTraP2 interpolated the bands from 343 irreducible k-points. The sums over the Fermi surface are at 300 K, without spin–orbit coupling. The plasma frequency is Drude's, unscreened. All electrons are taken to have one mean free path λ, which isn't calculated. Correlations that make electrons heavier are left out."], "values": {"plasma_frequency_eV": 6.4, "rms_fermi_velocity_1e5_m_per_s": 7.77, "resistivity_times_mean_free_path_1e-16_ohm_m2": 10.2, "lowest_plasma_frequency_eV": 5.28, "highest_plasma_frequency_eV": 8.19, "resistivity_times_mean_free_path_along_best_axis_1e-16_ohm_m2": 6.32, "resistivity_times_mean_free_path_along_worst_axis_1e-16_ohm_m2": 14.7}, "structure": {"cell": {"a": 3.921, "c": 3.347}, "sites": [["Ni", "1a", 0, 0, 0], ["Rh", "1c", 0.5, 0.5, 0], ["Ga", "2e", 0, 0.5, 0.5]], "relaxed_in": "r²SCAN", "starting_structure": "a calculated one from the Alexandria database"}, "ground_state": {"method": "r²SCAN", "program": "dft", "energy_above_hull_meV_per_atom": 66, "magnetic_order": "none"}, "notes_on_the_results": {"notes": ["The plasma frequency is 5.28 eV in the ab plane and 8.19 along c, with a root mean square of 6.40. On their own k-mesh, these sums have 0.33 states per eV and atom at the Fermi level.", "The resistivity times λ is 14.7 × 10⁻¹⁶ Ω m² in the ab plane and 6.32 along c, with a harmonic mean of 10.2."]}, "run_times": {"this_property": ["r²SCAN single point with band energies, 3 runs (4 atoms, 784 k-points): from 11 s (bands at 144 k-points) to 18 s (bands at 320 k-points) on 4 vCPUs (Intel Xeon), summing to 42 s.", "BoltzTraP2, band interpolation and Boltzmann transport, 2 runs (4 atoms, 3 bands): 7 s (144 irreducible k-points) and 7 s (343 irreducible k-points) on 4 vCPUs (Intel Xeon).", "Together these used 3.7 vCPU-minutes."]}}